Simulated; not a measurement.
{"formula": "BaZn3Ga2", "space_group": "C2/m", "property": "electric field gradients and quadrupole couplings", "method": {"name": "r²SCAN", "program": "dft", "known_error": "In our tests on 74 crystals, 83 quadrupole couplings of various elements lay typically 10% from the measured ones, and within 25% four times in five, though small ones can be far off."}, "notes": ["The gradients are for atoms at rest. Vzz is the tensor's principal value of largest size. A coupling is the size of eQVzz/h, for the isotope's tabulated quadrupole moment Q (Stone, IAEA, INDC(NDS)-0833, 2021). A site's number counts its element's sites in the structure's order."], "caution": "Some of these results are doubtful; see the notes after them.", "values": {"sites": {"Ba": {"Vzz_1e21_V_per_m2": 11.4, "asymmetry": 0.32, "isotope": "137Ba", "quadrupole_coupling_size_MHz": 64.9, "highest_NQR_line_MHz": 33.0}, "Zn1": {"Vzz_1e21_V_per_m2": -3.97, "asymmetry": 0.49, "isotope": "67Zn", "quadrupole_coupling_size_MHz": 11.7, "highest_NQR_line_MHz": 3.36}, "Zn2": {"Vzz_1e21_V_per_m2": -2.54, "asymmetry": 0.27, "isotope": "67Zn", "quadrupole_coupling_size_MHz": 7.49, "highest_NQR_line_MHz": 2.22}, "Zn3": {"Vzz_1e21_V_per_m2": -2.55, "asymmetry": 0.18, "isotope": "67Zn", "quadrupole_coupling_size_MHz": 7.53, "highest_NQR_line_MHz": 2.25}, "Ga1": {"Vzz_1e21_V_per_m2": -3.6, "asymmetry": 0.62, "Vzz_axis": "at 15° to its shortest bond (to Zn)", "isotope": "69Ga", "quadrupole_coupling_size_MHz": 14.9, "highest_NQR_line_MHz": 7.91}, "Ga2": {"Vzz_1e21_V_per_m2": 3.74, "asymmetry": 0.43, "Vzz_axis": "along b", "isotope": "69Ga", "quadrupole_coupling_size_MHz": 15.5, "highest_NQR_line_MHz": 7.98}}}, "structure": {"cell": {"a": 17.291, "b": 4.291, "c": 7.251, "beta": 114.65}, "sites": [["Ba", "4i", 0.1101, 0, 0.1239], ["Zn", "4i", 0.0768, 0, 0.6039], ["Zn", "4i", 0.3196, 0, 0.1298], ["Zn", "4i", 0.3298, 0, 0.4971], ["Ga", "4i", 0.2355, 0, 0.7281], ["Ga", "4i", 0.4982, 0, 0.308]], "relaxed_in": "r²SCAN", "starting_structure": "a calculated one from the Alexandria database"}, "ground_state": {"method": "r²SCAN", "program": "dft", "energy_above_hull_meV_per_atom": 109, "magnetic_order": "none"}, "notes_on_the_results": {"notes": ["By Löwdin's projections, Ga1's p orbital along the axis of Vzz holds 1.08 electrons, and the two across it 1.04 each on average; Ga2's p orbital along the axis of Vzz holds 0.91 electrons, and the two across it 0.94 each on average. These counts move charge from anions to cations, so they compare only between sites with like neighbours, and to about 0.03 electron. In our tests an imbalance of under 0.2 electron followed the gradient poorly.", "At Ba, Zn1, Zn2 and Zn3, a coarser mesh of k-points may change the gradient by up to a quarter, or by 0.04 × 10²¹ V/m² where it is small."]}, "run_times": {"this_property": ["r²SCAN single point with electric field gradients, 2 runs (12 atoms): 23 s (384 k-points) and 48 s (800 k-points) on 16 vCPUs (Intel Xeon).", "r²SCAN single point (12 atoms, 384 k-points): 12 s on 16 vCPUs (AMD EPYC).", "Together these used 22 vCPU-minutes."]}}